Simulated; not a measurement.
{"formula": "Sr2NbMoO6", "space_group": "P2_1/c", "property": "band gap and magnetic moments under pressure", "method": {"name": "r²SCAN+U (U = 2.7 eV on Mo), from cells of slightly less and more volume with the shape and atoms relaxed, at 0 K", "program": "dft", "known_error": "In our tests of r²SCAN on nine mostly stiff crystals without moments, the gap's dE/d ln V was on average 1.0 eV from the measured one and its dE/dP 7 meV per GPa, though a soft crystal's error per GPa can be many times that, and those tests say nothing of a magnet's slopes."}, "notes": ["The remaining notes are on the crystal's structure and ground state.", "The gap in r²SCAN+U may be too narrow, but a U on Mo or W can also open a gap in a crystal that is really a metal.", "r²SCAN+U can choose the wrong magnetic order, or give one to a crystal that really has none."], "caution": "The crystal's structure or ground state is in some doubt; see the notes after the results.", "values": {"gap_slope_with_pressure_meV_per_GPa": -16.7, "gap_slope_with_log_volume_eV": 2.82, "least_direct_gap_slope_with_log_volume_eV": 2.48, "log_moment_slope_with_log_volume": 0.25, "hydrostatic_bulk_modulus_GPa": 169}, "structure": {"cell": {"a": 5.701, "b": 5.706, "c": 9.868, "beta": 125.21}, "sites": [["Sr", "4e", 0.2468, 0.0238, 0.7503], ["Nb", "2a", 0, 0, 0], ["Mo", "2d", 0.5, 0, 0.5], ["O", "4e", 0.1796, 0.2255, 0.469], ["O", "4e", 0.244, 0.7117, 0.4704], ["O", "4e", 0.3009, 0.0109, 0.2428]], "relaxed_in": "r²SCAN+U (U = 2.7 eV on Mo)", "starting_structure": "a calculated one from the Alexandria database"}, "ground_state": {"method": "r²SCAN+U", "program": "dft", "energy_above_hull_meV_per_atom": 0, "band_gap_eV": 1.62, "magnetic_order": "antiferromagnetic"}, "notes_on_the_results": {"notes": ["With 2% less and more volume (steps of 0.02 in ln V), and the shape and atoms relaxed, in the same magnetic order, the pressure changes by +3.53 and −3.23 GPa, which is a bulk modulus of 169 GPa. Each 1% of volume changes a by 0.31%, b by 0.36% and c by 0.33%, and the angles too.", "The r²SCAN+U gap changes by −57 meV when squeezed and by +56 meV when stretched, so dE/d ln V is 2.82 eV and dE/dP is −16.7 meV per GPa.", "The least direct gap changes by −50 meV when squeezed and by +50 meV when stretched, so its dE/d ln V is 2.48 eV and its dE/dP is −14.7 meV per GPa.", "The integral of the spin density's size, which is 0.30 μB per atom, changes by −0.50% when squeezed and by +0.49% when stretched, so d ln m/d ln V is 0.25.", "The remaining notes are on the crystal's structure and ground state.", "The lowest calculated mixture of competing phases rests on the fitted energy of Mo, with which that metal's compounds are usually off by 0.1 eV for each of its atoms, and seldom by over 0.3. Alloys and other metal-rich compounds of Mo are left out in r²SCAN+U, and one of them might lower the mixture."]}, "run_times": {"this_property": ["r²SCAN+U relaxation in a fixed cell, 7 runs (20 atoms, 150 k-points, spin-polarised): from 38 s (2 steps) to 70 s (4 steps) on 16 vCPUs (AMD EPYC), summing to 6.3 min.", "r²SCAN+U single point with band energies, 3 runs (20 atoms, 150 k-points, bands at 82 k-points, spin-polarised): 33 to 37 s each on 16 vCPUs (AMD EPYC), summing to 1.8 min.", "Together these used 2.2 vCPU-hours."]}}